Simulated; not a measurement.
{"formula": "Ni3Au2Ga8", "space_group": "Cmmm", "property": "optical response and colour of a metal", "method": {"name": "r²SCAN", "program": "dft", "known_error": "In our tests on 21 metals, its reflectance near 633 nm missed the measured one by 4 percentage points in the median, but by 19 to 28 in copper, TiN and AuAl₂, and in an earlier test by 38 in VN."}, "notes": ["The spectrum is that of independent particles, without local fields or spin–orbit coupling. The free electrons' damping isn't calculated, but taken as 0.1 eV. The transitions between bands are smeared by 0.1 eV, and their lifetimes, which would smooth peaks and dips, are left out.", "A reflectance is a flat surface's at normal incidence, and the colour is that of its mirror reflection in daylight. They and ε are means over polarisations. The film is free-standing and has that mean ε, and the sunlight is AM1.5G. The sphere is far smaller than the wavelength, and a value for a range is a mean over photon energy.", "The lowest plasmon is taken as the first energy at which ε₁ rises through zero with an ε₂ under 2, or under 5 if that zero is sharp. The strongest peak of energy loss can lie far higher. Over 8 eV ε₁ often grazes zero, so the plasmon can be many eV wide, and another zero could have counted. Its energy hasn't been tested against measurement."], "values": {"unscreened_plasma_energy_of_free_electrons_eV": 5.65, "least_unscreened_plasma_energy_over_polarisations_eV": 5.21, "polarisation_of_plasmon_and_onset": "along b", "lowest_plasmon_eV": 14.96, "interband_onset_eV": null, "reflectance_percent": {"450 nm": 56, "550 nm": 60, "633 nm": 64, "650 nm": 64}, "permittivity_at_633_nm": {"ε1": -8.8, "ε2": 22}, "interband_ε2": {"0.5 eV": 76, "0.75 eV": 55, "1 eV": 37, "1.25 eV": 27, "1.5 eV": 25, "2 eV": 21, "3 eV": 14, "5 eV": 7.0}, "plasmonic_quality_−ε1/ε2_at_633_nm": 0.4, "colour_CIELAB": {"L*": 82, "a*": 1, "b*": 4, "C*": 4}, "sunlight_absorbed_by_an_opaque_piece_percent": 33, "daylight_through_a_10_nm_film_percent": 22, "width_of_hyperbolic_range_eV": 0.0, "absorption_of_a_small_sphere_in_water_um2_per_um3": {"400 to 700 nm": 15, "700 to 1350 nm": 4.4}, "mean_interband_ε2_from_800_to_2500_nm": 40}, "structure": {"cell": {"a": 7.894, "b": 13.109, "c": 3.927}, "sites": [["Ni", "2a", 0, 0, 0], ["Ni", "4h", 0.2356, 0, 0.5], ["Au", "4i", 0, 0.2582, 0], ["Ga", "4j", 0, 0.1233, 0.5], ["Ga", "4j", 0, 0.3979, 0.5], ["Ga", "8p", 0.2491, 0.3861, 0]], "relaxed_in": "r²SCAN", "starting_structure": "a calculated one from the Alexandria database"}, "ground_state": {"method": "r²SCAN", "program": "dft", "energy_above_hull_meV_per_atom": 73, "magnetic_order": "none"}, "notes_on_the_results": {"notes": ["The free electrons' plasma energy is 5.65 eV (5.2 along a, 5.9 along b and 5.9 along c). The plasmon is given for light polarised along b, where the crystal conducts best. With the transitions between bands, the lowest plasmon lies at 14.96 eV, where that polarisation's ε₁ rises through zero and ε₂, with the free electrons' part, is 0.76.", "For light polarised along b, the ε₂ of the transitions between bands is already over 1 at 0.3 eV, the lowest energy that is looked at, so no onset is given. A clear window, in which it stays under 1 just above the plasmon, is looked for only where the plasmon lies under 5 eV.", "At 633 nm, depending on the polarisation, it reflects 61% along a, 67% along b and 63% along c, a contrast of 5 points by the unrounded values.", "The absorption of a small sphere of it in water has no strong, clear peak between 0.5 and 5 eV, but rises to 77 μm² per μm³ by 5 eV. The sphere's plasmon needs ε₁ near −3.5 and a small ε₂.", "From 3.15 eV to 3.38 eV, ε₁ is negative for one polarisation and positive for another. But to count as hyperbolic it has to be larger in size than ε₂ in both, and no such range is 0.05 eV wide. Within that stretch it comes nearest at 3.28 eV, where ε is −0.70 + 15i along a, −8.2 + 14i along b and 0.74 + 14i along c."]}, "run_times": {"this_property": ["r²SCAN single point with independent-particle optics (13 atoms, 324 k-points, 177 bands, k·p interpolation between the k-points): 3.2 min on 4 vCPUs (AMD EPYC)."]}}